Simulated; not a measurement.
{"material": "amorphous Ni₆₄Zr₁₉Ti₁₇", "nominal_atomic_percent": {"Ni": 64.0, "Ti": 17.0, "Zr": 19.0}, "how_its_cells_were_made": "The learned potential PET-MAD-S 1.6 cooled 6 melts of about 100 atoms (starting temperature 1800 to 2100 K) at 14 to 16 K/ps, with its pressure corrected to DFT's, to 45% of their starting temperature, and then to 300 K in a few ps. VASP, in r²SCAN at one k-point, without spin, then relaxed each glass's atoms and volume at 0 K. So fast a quench leaves more disorder than a real glass has, and the composition may really crystallise or unmix.", "cells": 6, "density": {"method": "The volume that VASP's r²SCAN gave after the learned potential's quench.", "known_error": "Against 31 measured amorphous metals it was 3% high on average, and its root-mean-square error in a change was 9%.", "g_per_cm3": 7.67}, "resistivity": {"method": "Calculated by the Kubo–Greenwood formula, in r²SCAN without spin, by our plane-wave PAW DFT code, at 500 eV on a shifted 3×3×3 mesh. The formula's delta function is broadened to a half-width of 0.1 eV at 1/e of its height. The cells' conductivities are averaged over the axes and then over the cells. The structure is VASP's relaxed one, with no thermal motion, so the temperature enters only by the Fermi function. Spin–orbit coupling, localisation beyond the cell, and a real sample's impurities, voids and surfaces are left out.", "known_error": "It narrowly missed our bar on 93 measured amorphous metals with under 40% of Mn, Fe and Co. It was about 10% low on average, and the root-mean-square error of the logarithm was 26% (32% among films), against 53% for one constant. By a split made afterwards, the 71 that are based on transition metals give 21% against 28%, with 83% of clearly different pairs in the right order, where our bar is 85%. All ten that measure over 300 µΩ cm came out at 0.4 to 0.7 of that. Only one of the 93 held nitrogen, and none was a boride or phosphide of an early transition metal.", "numerical_tests": "In tests on other cells, a 4×4×4 mesh moved seven resistivities by −2 to +7%. In PBEsol, 200 atoms moved three glasses' by about 1%, and raised a better conductor's by 19%. Our own sum on VASP's matrix elements agreed within 3% in three cells, in r²SCAN and PBEsol.", "cautions": ["Some of these results are doubtful; see the notes after them."], "at_300_k_microohm_cm": 170.0, "its_standard_error_over_the_cells": 5.0, "by_cell_microohm_cm": {"1": 161.0, "2": 168.0, "3": 162.0, "4": 171.0, "5": 169.0, "6": 194.0}, "at_other_broadenings_microohm_cm": {"0.05 eV": 178.0, "0.2 eV": 167.0, "0.4 eV": 167.0}, "notes_on_the_results": {"cautions": ["In cell 3, Bragg reflections are stronger than in most of our glasses, and such partial order can lower the resistivity.", "In cell 6, the program found no broadening at which the conductivity is level at 300 K.", "Among the checked alloys that were calculated at 100 to 200 µΩ cm, one constant did as well as this method (22%), so a small difference from another such alloy may not be real."]}}, "thermal_conductivity": {"method": "The electrons' part is from the same Kubo–Greenwood sums, in r²SCAN without spin, by our plane-wave PAW DFT code. The vibrations' part is by the harmonic theory of Allen and Feldman, in r²SCAN without spin, by our plane-wave PAW DFT code. That relaxed the atoms of cells 1 and 2 again, and found the force constants by perturbation theory, at 500 eV and Γ with the levels smeared by 0.2 eV. They were interpolated to 4×4×4 wavevectors, and the theory's delta function was given a standard deviation of 0.57 to 0.58 meV. The structure is frozen at every temperature. Anharmonicity and the long free paths of sound waves are left out.", "known_error": "It failed our check on 17 totals from laboratories, with a root-mean-square error of the logarithm of 44%, against 42% for a guess from one resistivity for all. Without one paper's three Fe–Sn films, whose values are indirect, those are 27 and 39%. By a split made afterwards, the seven non-magnetic ones, all bulk glasses of Zr or Pd, give 9 and 15%, but are too few to judge by. The electrons' part has the resistivity's error. In five non-magnetic glasses the vibrations' part was 0.4 to 0.8 of what the measured total leaves after the Wiedemann–Franz law. Only room temperature was compared.", "total_at_300_k_w_per_m_k": 5.08, "electrons_part_at_300_k_w_per_m_k": 4.33, "their_lorenz_number_v2_per_k2": 2.45e-08, "vibrations_part_at_300_k_w_per_m_k": 0.75, "total_by_temperature_w_per_m_k": {"100 K": 1.99, "150 K": 2.82, "200 K": 3.6, "250 K": 4.35, "300 K": 5.08, "400 K": 6.53, "500 K": 7.96, "600 K": 9.38}}, "thermopower": {"method": "The same Kubo–Greenwood sums, in r²SCAN without spin, by our plane-wave PAW DFT code.", "known_error": "It isn't converged in the mesh or the broadening, and halving or doubling that flipped its sign in about a third of 270 alloys. In three papers' nine glasses, eight of them based on Ca or Ga, its sign was right, and its root-mean-square error was 4 µV/K, against 6 for guessing zero. It didn't follow their changes with composition.", "at_300_k_microvolt_per_k": 0.3, "its_standard_error_over_the_cells": 1.0, "at_other_broadenings_microvolt_per_k": {"0.05 eV": 1.1, "0.2 eV": 0.5}}, "density_of_states": {"method": "Our sums over the same levels, in r²SCAN without spin, by our plane-wave PAW DFT code, each broadened by exp(−x²/s²) with s = 0.15 eV, and counting both spins.", "known_error": "It wasn't checked against measurements. A measured Sommerfeld coefficient is larger than the bare one, by the electrons' coupling to vibrations and spins.", "at_the_fermi_level_per_ev_and_atom": 0.76, "bare_sommerfeld_coefficient_mj_per_k2_and_mole_of_atoms": 1.8, "by_depth_below_the_fermi_level_per_ev_and_atom": {"0.5 eV": 0.85, "1 eV": 1.57, "1.5 eV": 2.17, "2 eV": 2.2, "2.5 eV": 2.23, "3 eV": 2.1, "3.5 eV": 1.52, "4 eV": 1.08, "4.5 eV": 0.57, "5 eV": 0.3, "5.5 eV": 0.23, "6 eV": 0.16, "6.5 eV": 0.11, "7 eV": 0.1, "7.5 eV": 0.06, "8 eV": 0.03}}, "thermodynamics": {"method": "Our harmonic sums over the modes of cells 1 and 2, in r²SCAN without spin, by our plane-wave PAW DFT code, at constant volume and with no part for electrons or spins.", "known_error": "They weren't checked against measurements. They leave out anharmonicity, expansion, the glass transition and the configurational entropy.", "heat_capacity_j_per_g_k": {"100 K": 0.239, "150 K": 0.309, "200 K": 0.342, "250 K": 0.36, "300 K": 0.37, "400 K": 0.381, "500 K": 0.386, "600 K": 0.389}, "vibrational_entropy_at_300_k_j_per_k_and_mole_of_atoms": 32.5, "zero_point_energy_mev_per_atom": 32.7}, "run_times": ["r²SCAN ground state and Kubo–Greenwood sums in our DFT code, 6 runs (100 atoms): 260 to 323 s each on 16 vCPUs (AMD EPYC).", "r²SCAN relaxation, perturbation theory and Allen–Feldman sums in our DFT code, 2 runs (100 atoms): 1,006 to 1,054 s each on 16 vCPUs (AMD EPYC)."]}